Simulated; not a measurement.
{"formula": "SnS2", "space_group": "R-3m", "property": "infrared spectrum", "method": {"name": "r²SCAN+rVV10, from the harmonic vibrations at Γ and the Born charges, with the response to a field in r²SCAN", "program": "dft", "known_error": "In our tests of r²SCAN on 200 measured infrared and Raman lines of 41 crystals, half of the frequencies were within 1.6% and nine in ten within 7%, soft ones worst, but no intensity was compared with a measurement."}, "notes": ["By symmetry, the optical modes are A1g + Eg, seen in Raman spectra alone; and A2u + Eu, seen in infrared spectra alone.", "Only a few kinds of bond are examined in naming a mode's motion, so it may also stretch others.", "The lines are at their harmonic, transverse frequencies. Stability away from Γ wasn't calculated. Intensities are areas, averaged over directions and for a mole of the formula as it's written. A relative one has the largest as 100, and is null where symmetry forbids the line. Brackets give the direction of the field that is absorbed. Only the main shares of the kinetic energy are given.", "The values leave out spin–orbit coupling.", "The remaining notes are on the crystal's structure and ground state.", "A crystal with this formula and space group has been made, but this one began from another, predicted structure, and needn't have the same arrangement of atoms.", "The gap in r²SCAN+rVV10 is typically 20 to 30% too narrow, by our tests."], "structure": {"cell": {"a": 3.651, "c": 20.068}, "sites": [["Sn", "3a", 0, 0, 0], ["S", "6c", 0, 0, 0.4065]], "relaxed_in": "r²SCAN+rVV10", "starting_structure": "a calculated one from the Open Quantum Materials Database"}, "values": {"infrared_active_lines": 2, "strongest_line_cm-1": 209, "its_intensity_km_per_mol": 1094, "total_intensity_km_per_mol": 1132, "highest_polar_longitudinal_frequency_cm-1": 362, "lines": [{"frequency_cm-1": 198, "symmetry": "Eg", "relative_intensity": null, "raman_active": true, "kinetic_energy": "S 100%"}, {"frequency_cm-1": 209, "symmetry": "Eu (⊥ c)", "relative_intensity": 100, "raman_active": false, "kinetic_energy": "S 65%, Sn 35%", "motion": "stretches Sn–S"}, {"frequency_cm-1": 317, "symmetry": "A1g", "relative_intensity": null, "raman_active": true, "kinetic_energy": "S 100%"}, {"frequency_cm-1": 352, "symmetry": "A2u (∥ c)", "relative_intensity": 3, "raman_active": false, "kinetic_energy": "S 65%, Sn 35%"}]}, "ground_state": {"method": "r²SCAN+rVV10", "program": "dft", "energy_above_hull_meV_per_atom": 26, "magnetic_order": "none"}, "notes_on_the_results": {"notes": ["The Born charges, as means over directions and each element's atoms, are 3.64 for Sn and −1.82 for S. A line's dipole needn't follow from the mean Born charges, since their principal values run from 1.26 to 4.83 for Sn and from −2.42 to −0.63 for S.", "The remaining notes are on the crystal's structure and ground state.", "The crystal lies 26 meV per atom above another structure of this formula, a measured one (COD 7038079) in space group P-3m1."]}, "run_times": {"this_property": ["r²SCAN+rVV10 finite-difference Γ-point phonons with their ground state (3 atoms, 242 k-points): 27 s on 4 vCPUs (Intel Xeon).", "r²SCAN DFPT permittivity and Born charges with their ground state (3 atoms, 242 k-points, 512-point k-mesh for the density and further k-points of its own for the field's response): 20 s on 4 vCPUs (AMD EPYC).", "Together these used 3.1 vCPU-minutes."]}}